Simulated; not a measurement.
{"formula": "CsI", "space_group": "Pm-3m", "property": "relaxed structure and ground state", "method": {"name": "LDA", "program": "dft", "in_general": "The crystal is relaxed with density functional theory in a plane-wave PAW code, using LDA, the local density approximation, with spin. DFT starts from a learned potential's guess (PET-MAD or PET-OMat) where that lies near the starting structure, and from the starting structure too where the guess goes far. A few collinear magnetic orders are tried wherever a moment survives, and the relaxation keeps the starting symmetry unless such an order lowers it. All this is at 0 K, for perfectly ordered crystals, without zero-point energy, spin–orbit coupling, a Hubbard U or long-range dispersion forces.", "caveats": ["Spin–orbit coupling, which is left out, may narrow this gap. In our tests on 207 iodides, pooled over methods from PBE and r²SCAN to hybrids and G₀W₀, it took 0.2 eV off the gap in the median, and up to 0.5.", "Its PAW files were made for PBE, and in tests two programs' LDA formation energies typically differed by 0.01 eV per atom, and by 0.02 in oxides."]}, "structure": {"cell": {"a": 4.402}, "sites": [["Cs", "1a", 0, 0, 0], ["I", "1b", 0.5, 0.5, 0.5]], "relaxed_in": "LDA", "starting_structure": "a measured one from the Crystallography Open Database", "before_relaxation": {"space_group": "Pm-3m", "cell": {"a": 4.567}, "sites": [["Cs", "1a", 0, 0, 0], ["I", "1b", 0.5, 0.5, 0.5]]}}, "values": {"volume_Å3_per_atom": 42.64, "density_g_per_cm3": 5.06, "formation_energy_eV_per_atom": -1.589, "band_gap_eV": 3.8, "least_direct_gap_eV": 3.86, "magnetic_order": "none"}, "measured": ["Measured at an unlisted temperature: a = 4.567 Å (Wyckoff, Crystal Structures, volume 1, 1963; COD 9008790). The relaxed volume is 10.4% smaller."], "notes_on_the_results": {"notes": ["Relaxed CsI: space group Pm-3m, 2 atoms in the primitive cell, 42.64 Å³ per atom, 5.06 g/cm³", "Neighbours: Cs has 8 I at 3.81 Å [CsI₈ cube]. I has 8 Cs at 3.81 Å.", "Formation energy: −1.589 eV per atom, from bcc Cs (space group Im-3m) and solid I₂ (space group Cmce).", "Magnetism: no moments survive from a start with parallel spins.", "Band gap (LDA): 3.80 eV, indirect, from M to Γ. The least direct gap is 3.86 eV, at Γ. Spin–orbit coupling, which is left out, may narrow this gap. In our tests on 207 iodides, pooled over methods from PBE and r²SCAN to hybrids and G₀W₀, it took 0.2 eV off the gap in the median, and up to 0.5."]}, "run_times": {"this_calculation": ["LDA single point (2 atoms, 5×5×5 k-mesh, spin-polarised): 1 s on 4 vCPUs (Intel Xeon).", "LDA relaxation, 2 runs (2 atoms): 4 s (500 k-points, 3 steps) and 6 s (5×5×5 k-mesh, 8 steps) on 4 vCPUs (Intel Xeon).", "LDA single point with band energies, 2 runs (2 atoms, 5×5×5 k-mesh): 2 s (bands at 48 k-points) and 2 s (bands at 12 k-points) on 4 vCPUs (Intel Xeon).", "Together these used 60 vCPU-seconds."]}}